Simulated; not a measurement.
{"material": "amorphous Hf₇₉Ta₂₁ oxide", "nominal_atomic_percent": {"Hf": 25.44, "O": 67.79, "Ta": 6.76}, "how_its_cells_were_made": "The learned potential PET-MAD-S 1.6 cooled 6 melts of about 99 atoms (starting temperature 4300 to 4500 K) at 94 to 290 K/ps, with its pressure corrected to DFT's, to 45% of their starting temperature, and then to 300 K in a few ps. VASP, in r²SCAN+rVV10 without spin, then relaxed each glass's atoms and volume at 0 K. Springs kept the hot anions from pairing. So fast a quench leaves more disorder than a real glass has, and the composition may really crystallise or unmix.", "cell": "Number 6 of 6. One cell's values scatter about the glass's.", "atoms_in_the_cell": {"Hf": 26, "O": 67, "Ta": 6}, "structure": {"method": "A learned potential's quench, last relaxed in r²SCAN+rVV10 by our DFT code.", "cubic_cell_side_angstrom": 10.837, "positions_angstrom": {"Hf": [[4.73, 4.17, 4.59], [5.7, 4.92, 9.8], [8.22, 2.71, 10.29], [8.08, 9.96, 6.8], [3.27, 7.56, 8.47], [7.44, 5.2, 1.85], [0.13, 3.93, 0.32], [3.09, 1.09, 9.73], [4.17, 9.11, 3.47], [10.79, 7.7, 10.6], [0.88, 9.82, 8.14], [7.11, 1.27, 3.79], [2.66, 6.26, 1.13], [7.23, 7.77, 9.75], [7.77, 8.53, 2.6], [0.2, 5.93, 7.91], [0.5, 2.35, 7.94], [2.03, 7.17, 5.22], [6.47, 0.05, 0.75], [3.18, 4.3, 7.8], [3.71, 9.16, 0.28], [5.19, 10.01, 8.3], [5.85, 7.51, 5.65], [1.69, 3.65, 3.56], [10.02, 1.5, 4.75], [5.47, 2.12, 6.91]], "O": [[3.63, 3.09, 3.05], [9.34, 8.12, 3.94], [0.21, 10.34, 2.05], [3.98, 7.45, 4.71], [9.99, 2.18, 6.54], [6.56, 6.26, 8.3], [4.99, 8.2, 9.68], [9.28, 5.19, 7.75], [7.15, 9.47, 8.63], [6.99, 1.22, 10.08], [1.83, 9.0, 6.34], [8.32, 5.52, 5.44], [0.7, 6.8, 3.74], [6.07, 8.93, 4.15], [7.14, 8.94, 0.59], [5.03, 3.53, 8.41], [8.68, 2.35, 3.53], [8.32, 0.34, 5.15], [6.86, 6.17, 0.16], [3.95, 2.25, 0.26], [1.28, 1.74, 4.31], [1.46, 0.65, 6.84], [2.78, 5.07, 4.45], [1.1, 4.21, 7.37], [5.75, 5.46, 5.83], [7.21, 3.16, 6.73], [1.97, 8.96, 3.8], [3.61, 10.74, 4.57], [0.07, 6.63, 6.06], [9.89, 10.06, 7.5], [2.37, 2.88, 8.96], [10.18, 3.03, 9.45], [4.17, 0.96, 8.01], [4.73, 8.37, 7.11], [5.98, 4.28, 2.97], [4.84, 9.99, 1.8], [2.59, 7.51, 10.44], [9.15, 7.32, 9.58], [2.58, 6.26, 7.02], [9.39, 1.07, 0.29], [0.96, 7.76, 8.56], [9.18, 5.66, 2.73], [5.99, 1.64, 2.04], [0.61, 5.64, 10.16], [2.38, 10.65, 0.41], [3.81, 3.26, 6.2], [0.97, 2.19, 0.9], [9.08, 3.98, 0.86], [4.86, 10.68, 10.25], [6.5, 3.66, 0.5], [3.91, 5.71, 9.08], [3.71, 7.73, 1.92], [6.82, 6.85, 2.76], [5.67, 2.3, 4.84], [4.24, 4.93, 0.78], [2.99, 9.64, 8.86], [6.31, 0.24, 6.89], [10.82, 10.37, 4.54], [9.55, 8.27, 1.47], [7.6, 8.17, 6.26], [7.47, 4.07, 9.05], [1.0, 0.81, 9.29], [0.11, 9.6, 10.15], [1.05, 7.6, 1.51], [7.56, 10.57, 2.54], [10.77, 4.15, 4.42], [1.43, 4.68, 1.82]], "Ta": [[4.84, 3.16, 1.56], [9.88, 5.83, 4.44], [0.08, 8.6, 2.92], [0.28, 0.44, 0.44], [1.8, 10.65, 5.12], [7.54, 4.92, 7.17]]}}, "density": {"method": "The volume that VASP's r²SCAN+rVV10 gave after the learned potential's quench.", "known_error": "It was 4% from the measured density (root mean square) in 45 oxide glasses and dense films.", "g_per_cm3": 8.87}, "thermal_conductivity": {"method": "Calculated by the harmonic theory of Allen and Feldman, in r²SCAN+rVV10 without spin, by our plane-wave PAW DFT code. That relaxed the cell's atoms again at its volume, to 0.003 eV/Å, and found its force constants by perturbation theory, at 500 eV and Γ. They were interpolated to 4×4×4 wavevectors, with the long-ranged forces of the Born charges. A mode's diffusivity sums its couplings to the others by the heat flux, and we gave that sum's delta function a Gaussian's standard deviation of 1.1 meV, which is four spacings of the lower half of the modes. The modes have Bose–Einstein statistics, and the structure is frozen at every temperature. Anharmonicity, the long free paths of sound waves, any electrons' heat and a film's interfaces are left out.", "known_error": "It usually reads low, and it failed its check on films. For about 55 bulk oxide glasses at room temperature, it gave a median 0.8 of the measured value, and 0.65 to 1.1 for eight in ten. About a quarter of those were measured as diffusivities, which we multiplied by our own heat capacities. For 19 oxide and nitride films the median was 0.8 too, but that range was 0.5 to 1.6, and it predicted the changes between one laboratory's films no better than assuming none. In–Zn and In–Ga–Zn oxides read 0.45 to 0.75, and no oxide of Hf or Zr could be checked. Other temperatures are nearly unchecked, and the cold values can be much lower still, as Si₃N₄'s was at 100 K.", "at_300_k_w_per_m_k": 0.74, "along_x_y_and_z_at_300_k_w_per_m_k": [0.701, 0.794, 0.725], "by_temperature_w_per_m_k": {"100 K": 0.368, "150 K": 0.5, "200 K": 0.604, "250 K": 0.682, "300 K": 0.74, "400 K": 0.814, "500 K": 0.857, "600 K": 0.882}}, "dielectric_response": {"method": "Perturbation theory in r²SCAN+rVV10 by our DFT code, on a shifted 2×2×2 mesh, with the ions' part from the harmonic modes at Γ. One soft mode can dominate that part in a cell.", "known_error": "These weren't themselves checked against measurements. In 356 oxide cells both constants were a median 2% above those of a method in VASP, whose static constant erred by about 25% against measured oxides. That one was 1.6 to 1.8 times too high for five of nine films with much La or Zr, and only 0.4 to 0.6 of the four highest measured constants, those of Nb₂O₅, SrTa₂O₆, LaLuO₃ and a bismuth borate.", "electronic_dielectric_constant": 4.28, "static_dielectric_constant": 17.7, "mean_born_charges_e": {"Hf": 4.99, "O": -2.48, "Ta": 6.05}}, "notes_on_the_results": {"remarks": ["1 of the 6 melts showed Bragg peaks at first, and ended amorphous only when cooled again, faster."]}, "run_times": ["r²SCAN+rVV10 relaxation, perturbation theory with a field and Allen–Feldman sums in our DFT code (99 atoms): 811 s on 16 vCPUs (AMD EPYC)."]}